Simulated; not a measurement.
{"property": "core-level binding energies and their shifts (XPS)", "surface": "bare RuAl(110)", "species": "SiH3(NMe2) ((dimethylamino)silane), after a reaction on the surface. It is split into C2H7NSi (bonded to the surface's Al and Ru) and 2 × H (bonded to the surface's Ru). Within the adsorbate 2 Si–H bonds opened.", "structure_from": "r²SCAN+rVV10 in our DFT code relaxed it, after a search with a learned potential. That search was for the whole adsorbate and met this product on the way, so other products may lie lower, and the barrier to it wasn't calculated. In that functional it lies at -4.00 eV from the clean slab and the free adsorbate.", "series": ["Core levels of the products of the adsorption of the dimethylaminosilanes on bare RuAl(110), changing the number of amino groups", "Core levels of the products of the adsorption of the monoaminosilanes on bare RuAl(110), changing the amino group", "Core levels of the products of the adsorption of SiH3(NMe2) on bare silicides and aluminides, changing the compound"], "slab": "The slab was cut from the bulk crystal, with 4 atomic layers. The lowest 2 are held at the bulk's places. Here its cell has 32 Ru, 32 Al, Si, 9 H, 2 C and N in all, on 1.00 nm², which makes 1.00 of the added species per nm².", "definition": "A binding energy is the energy that takes one electron out of that atom's core shell, with the other electrons relaxed and the nuclei held, as in the main line of an X-ray photoelectron spectrum (XPS). It counts from the Fermi level. For a shift from a gas, the clean face's work function is added. A shift is this line less the other, so that a positive one is a higher binding energy. Its initial-state part is the change in the depth of the shell's Kohn–Sham level without a hole, and its final-state part is the rest, which is negative where the hole is better screened. Satellites, multiplets and vibrations are left out.", "method": "Plane-wave PAW DFT in VASP 6.6.1, in r²SCAN, RPBE and PBEsol, all on that one structure, with a cutoff of 450 eV, real-space projectors, Gaussian smearing of 0.15 eV, a Γ-centred 3×3 mesh, and the Coulomb kernel cut off across the vacuum. The PAW files are Ru, Al_GW, Si_GW, H, C and N_GW. Each energy is the difference of two self-consistent total energies, with and without the hole (ΔSCF). The hole is spherical and has no spin, and the rest of the core is frozen. The runs have no spin. The electron goes to the Fermi level. Our own classical correction, for a charge and its mirror image with the calculated dipole, takes out the repulsion of the hole's periodic images. Charges are Bader's, from critic2, and count the hole's own. They're only a rough guide to a shift, since a hole makes its atom's basin swell, and the border between two atoms of one element moves easily. So a species' gain of Bader electrons overstates what the hole draws from the slab, most of all where its atom is bonded to the surface. A bond here is a distance within about 0.4 Å of the sum of two covalent radii. For H that is 0.3 Å, so a line's fragment may be named without an H that bridges to the surface.", "scale": "The calculation gives only differences, so each functional is made to match one measured line of each element, which no shift depends on: Si 2p3/2 at 107.1 eV in SiH4 gas (our estimate from the 107.3 eV that Ozaki et al., 2016 give for Si 2p, which we take for the doublet's centre); N 1s at 405.52 eV in NH3 gas (as given by Jana and Herbert, 2023); C 1s at 290.84 eV in CH4 gas (as given by Wang and Chong, 2025); Ru 3d5/2 at 280 eV from the Fermi level in ruthenium (as given by the X-Ray Data Booklet); Al 2p3/2 at 72.7 eV from the Fermi level in aluminium (as given by Preobrajenski et al., 2021).", "known_errors": "Our lab check was on faces of metals, clean and with atoms or small molecules. r²SCAN missed 19 measured shifts of the substrate's own top atoms by 0.07 eV on average, or 20% of their mean size (RPBE by 0.06 eV and PBEsol by 0.06 eV), and by 0.1 at most, and had the right sign in 15 of the 15 of 0.2 eV or more. It missed 34 binding energies by 0.20 eV on average, or 0.05% (RPBE by 0.26 eV and PBEsol by 0.27 eV), and by 0.7 at most. In a change of those from one species or surface to another it missed by 0.29 eV, or 23% of the changes' mean size. That met our own marks. It had no case like this one, with such a species on this sort of substrate, so these values' errors may be larger. The scale of Ru and Al is set in a metallic crystal, and carries over to other materials less well. On such scales r²SCAN's binding energies of gases were off from measurements by -0.1 to +0.1 eV for Sn, -1.2 to -0.3 eV for Ti, -1.1 to -0.3 eV for Cr, +0.3 to +0.4 eV for Fe and +0.2 to +0.9 eV for Co (at most 0.3%), and no other element was tested. A distance between such a line and another element's has that error too, and shifts between like compounds should be surer. On the molecules by which we chose the PAW files, r²SCAN's shifts differed on average from those of all-electron PySCF, whose whole core relaxes, by 0.18 eV for Si (7%; 6 molecules; 0.11 eV in the final-state part alone), 0.04 eV for N (1%; 8 molecules; 0.02 eV in the final-state part alone), 0.05 eV for C (1%; 10 molecules; 0.03 eV in the final-state part alone), 0.34 eV for Ru (5%; 3 molecules; 0.07 eV in the final-state part alone) and 0.15 eV for Al (6%; 6 molecules; 0.09 eV in the final-state part alone). In tests on Al, Cu or Ru, a line moved by 0.02 eV on average and 0.07 at most with the holes twice as far apart, at the same coverage (6 holes, in PBEsol); by 0.01 eV on average and 0.02 at most with a finer k-mesh (6 holes, in PBEsol); by 0.04 eV on average and 0.14 at most with a cutoff of 600 eV and exact projectors (6 holes, in r²SCAN). At the top of a tall species the holes' distance moved one by 0.11 eV. No thicker slab of a metal was tested. No shift of a surface species from a free molecule was checked against measurements, and such a one also has the error of the face's vacuum level. The lines are for this coverage, and include the field of the species in the other cells. In three PBEsol tests outside metals, a quarter of the coverage moved a line by 0.14 to 0.37 eV, or 14 to 27% of the species' change to the vacuum level. A line also depends on its structure: bonds 0.02 Å shorter moved one molecule's Hf 4f by 0.22 eV.", "substrate": {"about": "Its own lines are of a hole in a supercell of 128 atoms of the bulk crystal, at the slab's calculated lattice. The scales' crystals have lattices of their own, so even a pure metal's line can differ a little from the one that sets its scale.", "binding_energy_eV": {"Ru 3d5/2": {"r²SCAN": 278.67, "RPBE": 278.71, "PBEsol": 278.68}, "Al 2p3/2": {"r²SCAN": 71.62, "RPBE": 71.71, "PBEsol": 71.67}}, "clean_face's_work_function_eV": {"r²SCAN": 4.75, "RPBE": 4.58, "PBEsol": 4.8}, "work_function_with_the_species_in_r²SCAN_eV": 4.19}, "lines": [{"line": "Si 2p3/2", "atom": "Si1", "which_is": "Si in C2H7NSi, bonded to H and N, and to 2 Ru and Al of the surface", "atoms_like_it_with_itself": 1, "bond_lengths_ang": {"H": [1.5], "N": [1.85], "surface Ru": [2.35, 2.35], "surface Al": [2.6]}, "height_over_the_clean_face's_outermost_heavy_atom_ang": 1.9, "binding_energy_eV": {"r²SCAN": 99.24, "RPBE": 99.32, "PBEsol": 99.37}, "shifts": [{"from": "free SiH3(NMe2)'s Si bonded to 3 H and N", "eV": {"r²SCAN": -2.72, "RPBE": -2.76, "PBEsol": -2.52}, "initial-state_part_in_r²SCAN_eV": 0.74, "final-state_part_in_r²SCAN_eV": -3.46}], "in_r²SCAN": {"bader_charge_without_and_with_the_hole_e": [1.66, 0.66], "species'_gain_of_bader_electrons_with_the_hole": 1.52, "correction_for_the_hole's_images_already_included_eV": -0.01}}, {"line": "N 1s", "atom": "N2", "which_is": "N in C2H7NSi, bonded to 2 C and Si, and to Al of the surface", "atoms_like_it_with_itself": 1, "bond_lengths_ang": {"C": [1.47, 1.47], "Si": [1.85], "surface Al": [2.12]}, "height_over_the_clean_face's_outermost_heavy_atom_ang": 2.3, "binding_energy_eV": {"r²SCAN": 398.47, "RPBE": 398.51, "PBEsol": 398.61}, "shifts": [{"from": "free SiH3(NMe2)'s N bonded to 2 C and Si", "eV": {"r²SCAN": -1.13, "RPBE": -1.22, "PBEsol": -1.1}, "initial-state_part_in_r²SCAN_eV": 1.59, "final-state_part_in_r²SCAN_eV": -2.72}], "in_r²SCAN": {"bader_charge_without_and_with_the_hole_e": [-1.61, -1.37], "species'_gain_of_bader_electrons_with_the_hole": 0.66, "correction_for_the_hole's_images_already_included_eV": -0.04}}, {"line": "C 1s", "atom": "C3", "which_is": "C in C2H7NSi, bonded to 3 H and N", "atoms_like_it_with_itself": 2, "bond_lengths_ang": {"H": [1.09, 1.1, 1.1], "N": [1.47]}, "height_over_the_clean_face's_outermost_heavy_atom_ang": 3.0, "binding_energy_eV": {"r²SCAN": 285.31, "RPBE": 285.29, "PBEsol": 285.23}, "shifts": [{"from": "free SiH3(NMe2)'s C bonded to 3 H and N", "eV": {"r²SCAN": -1.49, "RPBE": -1.6, "PBEsol": -1.51}, "initial-state_part_in_r²SCAN_eV": 0.81, "final-state_part_in_r²SCAN_eV": -2.3}], "in_r²SCAN": {"bader_charge_without_and_with_the_hole_e": [0.32, -0.81], "species'_gain_of_bader_electrons_with_the_hole": 0.54, "correction_for_the_hole's_images_already_included_eV": -0.07}}, {"line": "Ru 3d5/2", "atom": "Ru4", "which_is": "surface Ru bonded to H, 6 Al and 4 Ru, and to Si of the species", "atoms_like_it_with_itself": 2, "bond_lengths_ang": {"H": [1.76], "Al": [2.56, 2.58, 2.6, 2.64, 2.66, 2.66], "Ru": [2.94, 3.02, 3.02, 3.04], "species Si": [2.35]}, "height_over_the_clean_face's_outermost_heavy_atom_ang": 0.1, "binding_energy_eV": {"r²SCAN": 278.94, "RPBE": 278.97, "PBEsol": 278.92}, "shifts": [{"from": "the substrate's own line", "eV": {"r²SCAN": 0.28, "RPBE": 0.26, "PBEsol": 0.23}, "initial-state_part_in_r²SCAN_eV": 0.2, "final-state_part_in_r²SCAN_eV": 0.08}], "in_r²SCAN": {"bader_charge_without_and_with_the_hole_e": [-1.79, -1.67], "correction_for_the_hole's_images_already_included_eV": 0.0}}, {"line": "Al 2p3/2", "atom": "Al5", "which_is": "surface Al bonded to 6 Ru and 2 Al, and to N and Si of the species", "atoms_like_it_with_itself": 1, "bond_lengths_ang": {"Ru": [2.58, 2.58, 2.66, 2.66, 2.69, 2.7], "Al": [2.99, 3.0], "species N": [2.12], "species Si": [2.6]}, "height_over_the_clean_face's_outermost_heavy_atom_ang": 0.2, "binding_energy_eV": {"r²SCAN": 72.26, "RPBE": 72.33, "PBEsol": 72.28}, "shifts": [{"from": "the substrate's own line", "eV": {"r²SCAN": 0.64, "RPBE": 0.62, "PBEsol": 0.61}, "initial-state_part_in_r²SCAN_eV": 0.7, "final-state_part_in_r²SCAN_eV": -0.06}], "in_r²SCAN": {"bader_charge_without_and_with_the_hole_e": [1.92, 0.64], "correction_for_the_hole's_images_already_included_eV": 0.0}}, {"line": "Ru 3d5/2", "atom": "Ru6", "which_is": "surface Ru bonded to H, 6 Al and 4 Ru", "atoms_like_it_with_itself": 2, "bond_lengths_ang": {"H": [1.86], "Al": [2.56, 2.56, 2.58, 2.6, 2.6, 2.61], "Ru": [2.93, 3.0, 3.01, 3.01]}, "height_over_the_clean_face's_outermost_heavy_atom_ang": 0.0, "binding_energy_eV": {"r²SCAN": 278.65, "RPBE": 278.68, "PBEsol": 278.65}, "shifts": [{"from": "the substrate's own line", "eV": {"r²SCAN": -0.02, "RPBE": -0.03, "PBEsol": -0.03}, "initial-state_part_in_r²SCAN_eV": 0.1, "final-state_part_in_r²SCAN_eV": -0.12}], "in_r²SCAN": {"bader_charge_without_and_with_the_hole_e": [-1.67, -1.52], "correction_for_the_hole's_images_already_included_eV": 0.0}}], "agreement_of_the_functionals": {"shifts_whose_sign_they_agree_on": 5, "shifts_whose_sign_they_disagree_on": 0, "other_shifts_within_0.1_eV_of_zero_in_one_or_more": 1, "their_mean_span": "0.10 eV, or 9% of the shifts' mean size"}, "clean_face's_top_atoms'_binding_energies_in_r²SCAN_eV": ["Ru bonded to 6 Al and 4 Ru, 0.0 Å deep: 278.53", "Al bonded to 6 Ru and 4 Al, 0.0 Å deep: 71.71", "Al bonded to 8 Ru and 6 Al, 2.1 Å deep: 71.68", "Ru bonded to 8 Al and 6 Ru, 2.1 Å deep: 278.81"], "structure": {"about": "In Å, with z along the outward normal. The atoms with lines are numbered, and the rest of the species and the slab's nearest atoms follow.", "cell_ang": [[11.907, 0.0, 0.0], [-5.954, 8.42, 0.0], [0.0, 0.0, 21.0]], "atoms": ["Si1 0.00 0.00 0.00", "N2 -0.01 1.80 0.45", "C3 1.18 2.29 1.18", "Ru4 1.52 -0.17 -1.78", "Al5 0.00 2.00 -1.66", "Ru6 -4.45 -0.15 -1.83", "H -0.01 -0.70 1.33", "C -1.21 2.27 1.17", "H -1.28 3.36 1.09", "H -1.16 1.99 2.23", "H -2.10 1.82 0.74", "H 1.22 3.39 1.12", "H 1.14 2.00 2.23", "H 2.09 1.89 0.74", "H 2.94 -0.45 -0.78", "H -2.94 -0.42 -0.78", "Ru -1.52 -0.18 -1.79", "Al 2.98 -2.28 -1.88", "Al -5.95 -2.22 -1.87", "Al -5.95 1.93 -1.87", "Ru -1.48 4.10 -1.90", "Ru 1.48 4.10 -1.90", "Al -2.98 1.97 -1.91", "Al 0.00 -2.26 -1.88", "Al -3.00 -0.14 -3.99", "Al 2.99 1.97 -1.91", "Al -2.97 -2.29 -1.88", "Al -5.95 -0.15 -3.96", "Al 0.00 -0.16 -3.95", "Al 3.00 -0.14 -3.99", "Ru -1.46 1.95 -3.92", "Ru 1.46 1.96 -3.93", "Ru 4.46 -0.15 -1.83", "Ru -4.47 1.96 -3.98", "Ru -4.46 -2.26 -3.97", "Ru 1.49 -2.26 -3.96", "Al 0.00 4.07 -3.98"]}, "run_times": ["the ground state of a slab in VASP, in PBEsol and then RPBE and then r²SCAN (77 atoms): 973 s on 16 vCPUs (AMD EPYC).", "a core hole of a slab in VASP, in PBEsol and then RPBE and then r²SCAN, 6 runs (77 atoms): 852 to 1,320 s each on 16 vCPUs (AMD EPYC, Intel Xeon)."]}